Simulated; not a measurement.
{"formula": "Mg4P6N12S", "space_group": "I-43m", "property": "vacancy", "of": {"defect": "N vacancy", "charge": 0}, "method": {"name": "r²SCAN supercell, relaxed in a fixed cell", "program": "dft", "known_error": "In 25 pure metals the vacancy's energy was 0.3 eV from the measured one on average and up to 1.1 eV off, and five vacancies other than O's in compounds with a gap were 0.2 to 1.1 eV too low; no alloy or metallic compound was checked, and of magnetic compounds only two oxides, whose O vacancies were 0.3 and 0.9 eV too high."}, "notes": ["It is in a supercell of 92 atoms that repeats every 11.7 Å.", "In the compound the chemical potential of N is at most its element's, and wherever it is lower, the vacancy costs less by as much.", "Only the neutral defect was calculated, though in a crystal with a gap a charged one may cost less.", "The remaining notes are on the crystal's structure and ground state.", "The gap in r²SCAN is typically 20 to 30% too narrow, by our tests."], "values": {"formation_energy_with_its_atom_put_in_its_element_eV": 4.15, "the_same_with_no_atom_moved_eV": 4.38, "element_as": "N₂ molecules", "change_of_net_moment_muB": 1.0}, "structure": {"cell": {"a": 8.285}, "sites": [["Mg", "8c", 0.1713, 0.1713, 0.1713], ["P", "12d", 0.25, 0.5, 0], ["N", "24g", 0.1428, 0.1428, 0.4173], ["S", "2a", 0, 0, 0]], "relaxed_in": "r²SCAN", "starting_structure": "a measured one from the Crystallography Open Database"}, "ground_state": {"method": "r²SCAN", "program": "dft", "energy_above_hull_meV_per_atom": 0, "magnetic_order": "none"}, "notes_on_the_results": {"notes": ["Relaxing moves the nearest atoms: 2 P by 0.02 Å outwards.", "The crystal's gap in r²SCAN is 5.52 eV, and the vacancy leaves 1.0 electrons in it, about 0.4 eV above the valence band, and 1.0 electrons in it, about 2.0 eV above the valence band, and 1.0 empty states in it, about 3.1 eV above the valence band, and 1.0 empty states in it, about 5.0 eV above the valence band. Further empty levels lie down to about 0.3 eV under the conduction band.", "A learned potential (PET-OMat) gave DFT its first guess, and found no other low minimum by pushing the atoms around this vacancy."]}, "run_times": {"this_property": ["The learned potential PET-OMat, relaxations of a supercell with a vacancy (91 atoms, 1 defect position): 1.7 min on 16 vCPUs (AMD EPYC).", "r²SCAN relaxation in a fixed cell, 3 runs (2×2×2 k-mesh): from 21 s (91 atoms, 8 steps) to 45 s (91 atoms, spin-polarised, 4 steps) on 16 vCPUs (AMD EPYC), summing to 89 s.", "r²SCAN single point, 4 runs (91 atoms, spin-polarised): from 21 s (2×2×2 k-mesh) to 55 s (16 k-points) on 16 vCPUs (AMD EPYC), summing to 2.2 min.", "r²SCAN single point (23 atoms, 4×4×4 k-mesh): 10 s on 4 vCPUs (AMD EPYC).", "r²SCAN single point (23 atoms, 32 k-points): 11 s on 4 vCPUs (AMD EPYC).", "Together these used 87 vCPU-minutes.", "Its runs, timed or not, include those on the perfect crystal, but not any shared ones behind its element's energy."]}}